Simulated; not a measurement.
{"formula": "Cu2CdGeTe2Se2", "space_group": "C2", "property": "point defect", "of": {"defect": "interstitial H"}, "method": {"name": "HSE06 supercell at one k-point, with the atoms held where r²SCAN+rVV10 left them after a search in PBEsol, and corrected for its size", "program": "VASP 6.6.1, with our DFT code for the band gap and the permittivities, and pydefect 0.10.1 for the correction", "known_error": "Hydrogen's levels were 0.09 eV from measured ones on average in eight semiconductors."}, "notes": ["Charges from +1 to −1 were calculated, in a supercell of 48 atoms whose images lie 11.0 Å apart. There, at one mean-value k-point, away from Γ, VASP relaxed twelve defect structures with PBEsol, and then, with r²SCAN+rVV10, the best at each charge that the defect held. A relaxation stops, often at its first step in the second functional, once it is predicted to gain under 4 meV more in the first or 8 meV in the second, and that gain is counted. One that runs out of steps may have up to 50 meV left. The size correction (after Kumagai and Oba) uses a static permittivity of 12.5 to 13.6 by axis, from our DFT code's perturbation theory with r²SCAN. That functional gives this crystal a direct gap of only 0.20 eV, so the permittivity is a rough one, from a coarse k-mesh that avoids the points of high symmetry.", "A shallow level's depth isn't the hybrid's own, since the model takes its mass and permittivity from the study in r²SCAN.", "The remaining notes are on the crystal's structure and ground state.", "The ground state's two gaps alone don't show whether spin–orbit coupling has inverted the bands.", "r²SCAN+rVV10 puts Cu's and Ag's filled d levels too high, so such a compound's gap is typically 0.6 to 1.1 eV too narrow, and can close."], "caution": "Some of these results are doubtful; see the notes after them.", "values": {"host_band_gap_eV": 0.79, "stable_charges": [1, 0], "transition_levels": [{"charges": "+1/0", "above_valence_band_eV": 0.79, "below_conduction_band_eV": 0.0, "kind": "shallow donor"}]}, "structure": {"cell": {"a": 12.835, "b": 5.953, "c": 5.943, "beta": 116.65}, "sites": [["Cu", "4c", 0.2498, 0, 0.2764], ["Cd", "2a", 0, 0.4912, 0], ["Ge", "2b", 0, 0.0285, 0.5], ["Te", "4c", 0.1401, 0.7749, 0.8708], ["Se", "4c", 0.1336, 0.2421, 0.3976]], "relaxed_in": "r²SCAN+rVV10", "starting_structure": "a calculated one from the Open Quantum Materials Database"}, "ground_state": {"method": "r²SCAN+rVV10", "program": "our DFT code", "energy_above_hull_meV_per_atom": 21, "magnetic_order": "none"}, "notes_on_the_results": {"notes": ["VASP then ran HSE06 on three of the defect's structures and on the perfect cell, with the atoms held. Those are the states that were stable in r²SCAN or might become so, and the hybrid hasn't tested any other charge. The valence-band top is the perfect cell's highest level, moved by r²SCAN's step from its k-point to the true top, and the gap of 0.8 eV is HSE06's by our DFT code. These values leave out spin–orbit coupling, which narrows the ground state's gap by 0.07 eV.", "As the Fermi level rises through the gap, the defect's charge goes from +1 to 0. (+1/0) is shallow: no deeper state of its electron was found, and a hydrogen-like model with a calculated band mass of 0.09 free-electron masses binds it by under 0.01 eV. No negative state was found to be stable in the gap (though the crossing (+1/−1) lies only 0.09 eV inside the conduction band).", "Counting from the valence-band top, the study from r²SCAN+rVV10's energies, in the same gap, has (+1/−1) at 0.75 eV.", "At a charge of +1, it has 1 Se at 1.55 Å and 1 Cu at 1.85 Å.", "Only its likeliest places were calculated, so a lower one may have been missed. With so narrow a gap in r²SCAN the bands are far from parabolic, so the band mass is rough, and so is a shallow level's depth. Only the nearest neighbours are listed, so longer bonds may be left out."]}, "run_times": {"this_property": ["Our DFT code, r²SCAN single point, 2 runs (8 atoms): 12 s (48 k-points) and 20 s (200 k-points) on 4 vCPUs (AMD EPYC).", "Our DFT code, r²SCAN single point with band energies (8 atoms, 135 k-points, bands at 179 k-points): 12 s on 16 vCPUs (Intel Xeon).", "Our DFT code, r²SCAN single point with band energies (8 atoms, 135 k-points, bands at 5 k-points): 14 s on 4 vCPUs (AMD EPYC).", "Our DFT code, HSE06 single point with band energies, 2 runs (8 atoms, 75 k-points): 2.1 min (bands at 1 k-point) and 2.5 min (bands at 5 k-points) on 16 vCPUs (AMD EPYC).", "Our DFT code, HSE06 single point (8 atoms, 75 k-points): 99 s on 16 vCPUs (AMD EPYC).", "Our DFT code, r²SCAN single point with band energies (8 atoms, 5×5×5 k-mesh, bands at 4 k-points): 20 s on 4 vCPUs (AMD EPYC).", "Our DFT code, r²SCAN DFPT permittivity and Born charges with their ground state (8 atoms, 42 k-points): 3.2 min on 16 vCPUs (AMD EPYC).", "Our DFT code, r²SCAN DFPT Γ-point phonons with their ground state (8 atoms, 42 k-points): 15 min on 16 vCPUs (AMD EPYC).", "pydefect, finite-size charge corrections, 14 runs: 2 to 3 s each on 4 vCPUs (AMD EPYC), summing to 29 s.", "Its runs, timed or not, include those on the perfect crystal, and the semilocal search for the defect's structures."]}}